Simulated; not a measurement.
{"formula": "K2SrMnCl6", "space_group": "P2_1/c", "property": "magnetic ordering temperature, exchange couplings and magnons", "method": {"name": "r²SCAN+U+rVV10 (U = 1.7 eV on Mn) fit to collinear orders' energies, with a classical Monte Carlo", "program": "The DFT code and UppASD 6.0.2", "known_error": "On oxides and fluorides with a U it was mostly too low, and came within a quarter of the measured ordering temperature for 7 of 9 in our first test but only 1 of 11 in a second, where it gave 0.1 to 2 times the measured one, and it was far too high for a ferromagnetic iodide."}, "notes": ["These values belong to the calculated collinear order, which may well not be the real one, and another order would have others.", "The couplings are from the energies of collinear orders, with the relaxed crystal held. 13 runs were made, in cells of up to 40 atoms. The k-meshes have 12 to 24 points.", "The Curie–Weiss temperature is much rougher than an ordering temperature, and can have the wrong sign where couplings compete.", "With the same couplings, quantum spins S would have mean-field and Curie–Weiss temperatures (S + 1)/S times as large as these classical ones.", "With a U the couplings and magnons may still be too strong. Classical spins order too low, which can hide that in the temperature.", "The remaining notes are on the crystal's structure and ground state.", "In our tests on five chlorides and bromides, the gap in r²SCAN with a U was up to 1.5 eV too narrow.", "r²SCAN+U+rVV10 can choose the wrong magnetic order, or give one to a crystal that really has none."], "caution": "Some of these results are doubtful; see the notes after them.", "structure": {"cell": {"a": 7.099, "b": 7.518, "c": 12.438, "beta": 124.12}, "sites": [["K", "4e", 0.279, 0.0765, 0.7527], ["Sr", "2a", 0, 0, 0], ["Mn", "2d", 0.5, 0, 0.5], ["Cl", "4e", 0.1613, 0.0285, 0.2666], ["Cl", "4e", 0.2587, 0.6821, 0.0521], ["Cl", "4e", 0.3798, 0.2111, 0.0552]], "relaxed_in": "r²SCAN+U+rVV10 (U = 1.7 eV on Mn)", "starting_structure": "a calculated one from the Alexandria database"}, "values": {"neel_temperature_K": null}, "ground_state": {"method": "r²SCAN+U+rVV10", "program": "dft", "energy_above_hull_meV_per_atom": 31, "magnetic_order": "antiferromagnetic", "kind_of_order_is_decided_in_this_method": false}, "notes_on_the_results": {"notes": ["The fit is too poor for any of the figures below to be given as a value. Such a misfit comes from couplings of more than two spins, from orbitals that are filled differently in different orders, or from longer couplings than could be fitted.", "They are fitted to E = −Σ J e·e over pairs of unit vectors, so a positive J favours parallel spins. There are 4 couplings, out to 7.5 Å, which take in those of longer bonds. Of the couplings, 2 are too small to tell from none, and taken as none. The fit misses the energies by 0.07 meV per spin, where those energies span 0.26 meV per spin. The spins are Mn 5.0 μB, by the orders' net moments.", "The chief couplings in meV, each with the first atom's number of such neighbours and how their spins lie: Mn–Mn −0.04 (4 at 7.27 Å, opposed), −0.03 (4 at 7.33 Å, opposed).", "All of one atom's couplings add up to: Mn +0.26 meV. In such a sum each counts as positive where it favours this order. In the model, parallel spins lie 0.26 meV per spin above this order, with the structure held.", "In the model this order is stable against every small turn, so no spiral, canting or other order lies lower.", "In a classical Monte Carlo (UppASD) it orders at 0.78 K, against 1.0 K in mean field. The Curie–Weiss temperature is −1.0 K for these classical spins.", "Magnons, by UppASD's linear spin-wave theory without anisotropy: their band is 0.11 meV wide, and long waves travel at 0.08 km/s in the fastest direction and 0.06 in the slowest.", "The remaining notes are on the crystal's structure and ground state.", "The magnetic order is undecided, since the lowest states are too close to rank with confidence. The spins lie 7.1 Å or more apart and hardly couple, so they would be paramagnetic at all but the lowest temperatures."]}, "run_times": {"this_property": ["r²SCAN+U+rVV10 single point, 13 runs (spin-polarised): from 12 s (20 atoms, 24 k-points) to 43 s (40 atoms, 12 k-points) on 16 vCPUs (Intel Xeon), summing to 5.0 min.", "UppASD, classical Heisenberg Monte Carlo temperature scan with the model's ground state and spin waves (2 spins and 8 couplings per cell, supercells of some thousands of spins): 15 s on 16 vCPUs (Intel Xeon).", "Together these used 85 vCPU-minutes."]}}